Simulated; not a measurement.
{"formula": "Sr6BiFe(BO3)6", "space_group": "R-3", "property": "lattice thermal conductivity", "of": {"temperature_K": 600}, "method": {"name": "the phonons' Boltzmann equation with three-phonon, four-phonon and isotope scattering but none by spins, and wave-like tunnelling between branches, on forces from r²SCAN+U", "program": "The DFT code, phono3py 4.13 and FourPhonon 1.3, with our own scripts for the force constants", "known_error": "In our tests near 300 K, some in PBEsol, crystals that were too anharmonic for this method or had imaginary modes came out at 0.3 to 4 times the measured value."}, "notes": ["The crystal is taken as perfectly ordered, and any mixing of its elements on one kind of site, as in a solid solution, would usually lower the conductivity, and greatly if their masses differ widely.", "The forces are those of the ferromagnetic state that was calculated, at 0 K. Heat that the spins carry is left out, and so is their scattering of phonons. That scattering would lower the lattice's part, above all where the spins are disordered. In our test at 300 K, MnF₂, MnO and MnTe, and NiO and Fe₂O₃ with a U, came out at 0.7 to 1.4 times their measured conductivities, but Cr₂O₃ at 3.4 times.", "An element's sites are numbered in the order in which the structure lists them.", "Wavevectors q are in the reciprocal axes of the conventional cell. After ≡ comes the shortest equivalent one.", "The vibrations are calculated without spin–orbit coupling, which can shift them with such heavy atoms.", "The remaining notes are on the crystal's structure and ground state.", "In our tests on oxides, the gap in r²SCAN with a U missed measured ones by 0.5 eV on average, and was about as often too wide as too narrow.", "r²SCAN+U can choose the wrong magnetic order, or give one to a crystal that really has none."], "caution": "Some of these results are doubtful; see the notes after them.", "values": {"conductivity_W_per_m_K": null}, "structure": {"cell": {"a": 12.272, "c": 9.237}, "sites": [["Sr", "18f", 0.0428, 0.4706, 0.3056], ["Bi", "3a", 0, 0, 0], ["Fe", "3b", 0, 0, 0.5], ["B", "18f", 0.0573, 0.1951, 0.2435], ["O", "18f", 0.004, 0.2613, 0.1915], ["O", "18f", 0.0349, 0.8678, 0.156], ["O", "18f", 0.0433, 0.1588, 0.3876]], "relaxed_in": "r²SCAN+U (U = 2.5 eV on Fe)", "starting_structure": "a calculated one from the Materials Cloud three-dimensional crystals database, as copied in the data set Massive Atomic Diversity"}, "ground_state": {"method": "r²SCAN+U", "program": "dft", "energy_above_hull_meV_per_atom": 0, "magnetic_order": "ferromagnetic", "kind_of_order_is_decided_in_this_method": false}, "notes_on_the_results": {"notes": ["The conductivity isn't settled, since at 600 K the calculated widths of its phonons are on average 8.8% of their frequencies, and we trust this perturbation theory only up to 8%. Without four-phonon scattering, whose calculated rates are unsure once they are so high, the mean width would be 5.8%. The fitted force constants give no imaginary phonon.", "The solution itself came to 1.02 W/(m K), as a mean over directions. That and the figures below may be far off, and count as no values. In our tests, crystals that were too anharmonic mostly came out at 0.4 to 0.9 times their measured conductivities, but CuI at 4 times. The force constants were fitted to the forces in 48 randomly displaced supercells, with Born charges found by perturbation theory with PBEsol+U, on the crystal as relaxed in that, with a U of 3.5 eV on Fe.", "By direction, the solution came to 0.93 W/(m K) in the plane of a and b, and 1.21 along c.", "The heat capacity is 2.87 MJ/(m³ K). In displacements as large as classical thermal motion's, the cubic forces are 19% of the harmonic ones. The strongest bonds set that figure, which says little of a loosely held atom. Over all the modes, most of which carry little heat, the phonons' widths are on average 8.8% of their frequencies, and would be 5.8% without four-phonon scattering. Four-phonon collisions make 23% of the scattering of those that carry the heat.", "Half of the heat is carried by phonons below 44 cm⁻¹, and nine tenths below 251, in a spectrum that reaches 1357 and whose widest gap runs from 937 to 1175. Half is carried by free paths of over 5.2 nm, in modes that hold 0.43% of the heat capacity. Half is carried by phonons that are faster than 2.6 km/s, and half by those that live longer than 2.3 ps. These medians follow whichever modes still carry the heat, so more scattering can raise them.", "By frequency, in steps of 50 cm⁻¹ from zero, the shares of the heat are 55, 23, 7, 3, 3, 3, 2 and 1%, with 4% above 400. By branch, counted from the lowest at each wavevector, the first 6 carry 30, 31, 12, 1, 1 and 0%, and the other 90 together 25%.", "These are the 8 modes with the largest shares of the heat on this mesh of 135 wavevectors, each with its number of equivalent wavevectors, its frequency, speed and lifetime, and their joint share: branch 1 at q = (1/3, 0, 0), ×6, 28 cm⁻¹, 2.6 km/s, 5.6 ps, 8.7%; branch 2 at q = (1/3, 0, 0), ×6, 32 cm⁻¹, 3.0 km/s, 3.6 ps, 7.0%; branch 1 at q = (0, 1/3, 1/5), ×6, 36 cm⁻¹, 2.7 km/s, 5.2 ps, 6.7%; branch 2 at q = (0, 1/3, 1/5), ×6, 38 cm⁻¹, 2.7 km/s, 4.9 ps, 6.5%; branch 2 at q = (1/3, 0, 1/5), ×6, 38 cm⁻¹, 2.7 km/s, 4.0 ps, 5.2%; branch 3 at q = (0, 0, 1/5), ×2, 44 cm⁻¹, 5.6 km/s, 3.1 ps, 4.9%; branch 2 at q = (0, 0, 1/5), ×2, 22 cm⁻¹, 2.9 km/s, 8.2 ps, 3.4%; branch 1 at q = (0, 0, 1/5), ×2, 22 cm⁻¹, 2.9 km/s, 8.2 ps, 3.4%. The modes nearest Γ also stand for the longer waves that the mesh misses, so their shares, and those of the lowest frequencies, depend on the mesh. The four-phonon rates are sampled at random, so the lifetime and share of a mode that is scattered mostly that way can be far off.", "It would be 15% higher without four-phonon scattering, 1% higher with one isotope of each element, and the same by relaxation times. Tunnelling between modes gives 59% of it, or 0.61 W/(m K), which is left out of the shares of the heat above. Our own correction for the longest sound waves, which phono3py's mesh samples poorly, gives 8% of the conductivity. In grains of 100 nm, whose walls scatter every phonon, it is 0.98 W/(m K), or 96% as much. Of the heat in those grains, tunnelling aside, half is carried below 48 cm⁻¹ and nine tenths below 262, and the lowest three branches carry 71%. With the bulk crystal's tunnelling, the conductivity within such a grain is 0.89 W/(m K) along a, 0.89 along b and 1.16 along c. Tunnelling isn't calculated again for the mean values without four-phonon scattering, with one isotope of each element and in grains, but is held at 0.61 W/(m K).", "By the fitted force constants, the lowest optical mode at Γ is 81 cm⁻¹, moving the atoms mostly perpendicular to c, with 50% of its kinetic energy on Bi, 35% on Sr and 13% on O; and the lowest mode of the waves that double the cell, at q = (0, 0, 3/2) ≡ (0, 1, 1/2), is 53 cm⁻¹, moving the atoms mostly perpendicular to c, with 37% of its kinetic energy on Bi, 35% on Sr and 25% on O (16% on O2).", "At 600 K its phonons are strongly damped. Heat then also shifts their frequencies, which is left out, and can change the value by a third or more.", "A separate calculation of its harmonic spectrum, by frozen waves, found no imaginary mode at its own wavevectors.", "The remaining notes are on the crystal's structure and ground state.", "The magnetic order is undecided, since the lowest states are too close to rank with confidence. The spins lie 7.7 Å or more apart and hardly couple, so they would be paramagnetic at all but the lowest temperatures."]}, "run_times": {"this_property": ["Drawing of randomly displaced supercells: 3 s on 4 vCPUs (Intel Xeon).", "r²SCAN+U single point, 52 runs (spin-polarised): from 15 s (96 atoms, 2 k-points) to 2.2 min (160 atoms, 2×2×2 k-mesh) on 16 vCPUs (AMD EPYC), summing to 34 min.", "PBEsol+U single point (32 atoms, 3×3×3 k-mesh, spin-polarised): 16 s on 4 vCPUs (AMD EPYC).", "PBEsol+U single point (32 atoms, 100 k-points, spin-polarised): 13 s on 16 vCPUs (AMD EPYC).", "PBEsol+U relaxation (32 atoms, 3×3×3 k-mesh, spin-polarised, 7 steps): 14 s on 16 vCPUs (AMD EPYC).", "PBEsol+U single point with band energies, 3 runs (32 atoms, 100 k-points, spin-polarised): from 18 s (bands at 19 k-points) to 30 s (bands at 52 k-points) on 16 vCPUs (AMD EPYC), summing to 74 s.", "PBEsol+U DFPT permittivity and Born charges with their ground state (32 atoms, 54 k-points, spin-polarised): 6.4 min on 16 vCPUs (AMD EPYC).", "phono3py and FourPhonon, phonon Boltzmann transport with three-phonon scattering and randomly sampled four-phonon processes, after a fit of force constants to given forces (32 atoms, 135 three-phonon q-points): 6.6 min on 16 vCPUs (AMD EPYC).", "Together these used 13 vCPU-hours."]}}